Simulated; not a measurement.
{"formula": "MnRh2Al8", "space_group": "Immm", "property": "plasma frequency and Fermi velocity", "method": {"name": "r²SCAN", "program": "The DFT code and BoltzTraP2 26.3.1", "known_error": "In our tests on 28 metals, its plasma frequencies missed the measured ones by 13% in the median and were mostly too high, most of all in the magnets Fe and FeSn, at 1.7 and 2.6 times the measured."}, "notes": ["BoltzTraP2 interpolated the bands from 3961 irreducible k-points. The sums over the Fermi surface are at 300 K, without spin–orbit coupling. The plasma frequency is Drude's, unscreened. All electrons are taken to have one mean free path λ, which isn't calculated. Correlations that make electrons heavier are left out.", "These are the figures of the magnetic order that is given, and can change much with that order.", "The remaining notes are on the crystal's structure and ground state.", "r²SCAN can give a metal moments that are too large, or that the real one lacks, and can choose the wrong order."], "values": {"plasma_frequency_eV": 2.78, "rms_fermi_velocity_1e5_m_per_s": 4.65, "resistivity_times_mean_free_path_1e-16_ohm_m2": 32.7, "lowest_plasma_frequency_eV": 1.7, "highest_plasma_frequency_eV": 3.95, "resistivity_times_mean_free_path_along_best_axis_1e-16_ohm_m2": 18.3, "resistivity_times_mean_free_path_along_worst_axis_1e-16_ohm_m2": 68.7}, "structure": {"cell": {"a": 3.956, "b": 7.33, "c": 11.187}, "sites": [["Mn", "2a", 0, 0, 0], ["Rh", "4i", 0, 0, 0.3031], ["Al", "4h", 0, 0.1907, 0.5], ["Al", "4j", 0.5, 0, 0.148], ["Al", "8l", 0, 0.2755, 0.1586]], "relaxed_in": "r²SCAN", "starting_structure": "a calculated one from the Alexandria database"}, "ground_state": {"method": "r²SCAN", "program": "dft", "energy_above_hull_meV_per_atom": 25, "magnetic_order": "antiferromagnetic"}, "notes_on_the_results": {"notes": ["The plasma frequency is 3.95 eV along a, 2.17 along c and 1.70 along b, with a root mean square of 2.78. On their own k-mesh, these sums have 0.20 states per eV and atom at the Fermi level.", "The resistivity times λ is 18.3 × 10⁻¹⁶ Ω m² along a, 44.4 along c and 68.7 along b, with a harmonic mean of 32.7."]}, "run_times": {"this_property": ["r²SCAN single point with band energies, 19 runs (22 atoms, 320 k-points, spin-polarised): from 26 s (bands at 69 k-points) to 2.1 min (bands at 320 k-points) on 16 vCPUs, summing to 18 min.", "BoltzTraP2, band interpolation and Boltzmann transport, 4 runs (22 atoms, 12 bands): from 4 s (69 irreducible k-points) to 11 s (1,385 irreducible k-points) on 4 vCPUs (AMD EPYC), summing to 24 s.", "BoltzTraP2, band interpolation and Boltzmann transport (22 atoms, 12 bands, 3,961 irreducible k-points): 34 s on 32 vCPUs (AMD EPYC).", "Together these used 5.2 vCPU-hours."]}}